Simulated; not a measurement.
{"material": "amorphous Zr₃₀Ta₂₈Ca₂₇Ti₁₅", "family": "amorphous metals", "design": {"base": "Ca", "second": "Ta", "second_percent": 28, "third": "Ti", "third_percent": 15, "fourth": "Zr", "fourth_percent": 30}, "nominal_atomic_percent": {"Ca": 27.0, "Ta": 28.0, "Ti": 15.0, "Zr": 30.0}, "method": "One cell of this glass, which learned potentials quenched from the melt and DFT then relaxed. One cell's values scatter about the glass's. So fast a quench leaves more disorder than a real glass has, and the composition may really crystallise or unmix. VASP then calculated the cells in r²SCAN at one k-point, without spin. A cell counts as relaxed if no force is over 0.15 eV/Å. For the moduli, our DFT code relaxed the atoms of this cell further, to a tolerance of 0.01 eV/Å, in r²SCAN at one k-point, at VASP's volume and with spin treated as in VASP. No atom moved by more than 0.06 Å. Our DFT code then relaxed the atoms again under each of six strains, at ±1%. A cell gives no moduli if an atom then moves by over 0.15 Å. One k-point is coarse for a metal, so a finer mesh could move the moduli either way. The moduli are Voigt's averages, an upper bound. Neighbours are counted within the mean of their solid-angle shells, and their means are over the atoms. The mean bond length averages each kind of bond's median. The formation energy is from the elements' crystals and molecules, whose runs had their own cutoff and k-meshes, with no correction.", "check_against_measurements": {"summary": "Against measurements on amorphous metals, this method's mean error, and its root-mean-square error in a change, were: density 3% high and 9% (31 cases); Young's modulus 9% low and 17% (58 cases, and 2 with no value). Over amorphous materials of all sorts, they were 1% high and 2% for 50 bond lengths, and 1% high and 13% for 53 coordination numbers. No formation energy or thermal conductivity was compared. Magnetisations were compared almost only for alloys rich in Fe, Co and Ni. The spins start parallel, so a dilute alloy can keep a moment here and really be no ferromagnet, as Co₄₅Y₅₅ did, with 0.12 T. Moduli for which DFT relaxed the atoms under strain, as here, weren't compared with measurements. In those that were, a learned potential proposed how the atoms shift, which relaxes them less fully, and so gives stiffer values. So this record's method is probably further below measured moduli, on average, than that comparison shows.", "properties": {"density": {"bar": "missed, with an error in a change of 9%, against a bar of 5.5% and 80% for predicting no change", "least_change_taken_as_resolved": "10%"}, "Young's modulus": {"bar": "unchecked", "least_change_taken_as_resolved": "22%"}}}, "caution": "Some of these results are doubtful; see the notes after them.", "atoms_in_the_cell": {"Ca": 27, "Ta": 28, "Ti": 15, "Zr": 30}, "density_g_per_cm3": 6.253, "youngs_modulus_gpa": 40.887, "mean_coordination": 12.04, "mean_bond_length_angstrom": 3.26, "formation_energy_ev_per_atom": 0.296, "bulk_modulus_gpa": 43.82, "shear_modulus_gpa": 15.205, "failures": [], "structure_from_the_learned_potential": {"cubic_cell_side_angstrom": 13.764, "positions_angstrom": {"Ca": [[3.433, 6.801, 0.94], [10.325, 6.847, 2.858], [12.952, 8.115, 4.987], [4.775, 5.711, 6.982], [10.845, 4.435, 5.73], [0.401, 11.425, 2.859], [5.184, 4.787, 3.397], [6.65, 5.355, 12.924], [7.456, 7.14, 5.155], [3.297, 8.493, 4.244], [11.468, 11.535, 5.421], [12.166, 4.411, 1.155], [2.83, 0.846, 3.098], [3.847, 2.387, 6.038], [7.348, 8.108, 1.191], [0.039, 7.6, 1.367], [0.956, 13.542, 5.985], [8.614, 3.623, 2.232], [1.5, 6.559, 7.594], [4.858, 2.331, 0.574], [12.46, 1.398, 3.318], [3.288, 5.582, 11.077], [1.483, 10.12, 7.172], [1.721, 3.419, 0.836], [4.478, 12.143, 5.582], [1.3, 4.943, 4.055], [0.177, 3.194, 7.073]], "Ta": [[11.279, 9.649, 1.374], [3.532, 0.336, 11.309], [9.141, 6.327, 10.587], [9.17, 2.327, 7.821], [7.459, 3.51, 5.716], [6.639, 10.727, 12.732], [4.779, 0.653, 8.778], [9.095, 13.172, 7.065], [10.191, 7.485, 13.246], [5.635, 12.714, 2.458], [6.275, 3.18, 8.222], [11.848, 6.017, 11.562], [7.612, 0.847, 9.584], [10.63, 1.444, 0.11], [10.266, 10.76, 8.328], [0.25, 7.394, 10.314], [12.373, 3.065, 12.092], [7.989, 3.77, 10.318], [12.584, 9.341, 8.763], [1.912, 8.225, 12.255], [8.491, 11.002, 10.476], [12.507, 1.707, 9.532], [9.969, 1.824, 11.02], [10.825, 4.079, 9.608], [8.099, 8.573, 8.798], [0.749, 10.228, 10.65], [9.731, 10.207, 13.024], [6.001, 12.836, 10.954]], "Ti": [[3.187, 8.738, 9.901], [13.506, 0.893, 0.163], [0.542, 5.423, 12.4], [13.686, 4.483, 9.948], [4.86, 8.492, 12.315], [11.992, 0.198, 11.782], [10.271, 13.379, 9.466], [5.805, 9.758, 10.178], [7.782, 8.431, 11.687], [8.044, 0.32, 1.543], [11.538, 11.18, 10.82], [5.641, 13.205, 13.573], [10.493, 8.692, 10.517], [7.851, 11.277, 1.483], [12.601, 8.851, 12.46]], "Zr": [[6.383, 1.582, 3.545], [12.468, 11.808, 13.581], [6.673, 11.95, 8.278], [3.611, 11.055, 11.975], [5.261, 9.094, 7.473], [1.662, 0.617, 8.957], [9.314, 9.827, 3.588], [0.925, 12.937, 11.575], [6.749, 0.819, 6.449], [3.113, 3.1, 9.093], [3.4, 11.806, 9.181], [8.517, 5.43, 7.873], [1.313, 10.38, 13.74], [2.663, 13.112, 0.325], [13.016, 12.337, 8.726], [7.639, 1.843, 12.718], [4.373, 10.467, 1.132], [10.439, 12.54, 1.845], [8.049, 10.261, 6.303], [7.96, 12.578, 4.14], [1.318, 2.315, 11.545], [10.255, 8.306, 6.768], [5.342, 2.583, 10.967], [6.313, 10.083, 3.685], [9.298, 1.43, 4.85], [9.738, 4.297, 12.738], [9.03, 13.024, 12.525], [11.755, 6.529, 8.523], [6.218, 6.605, 9.813], [11.599, 0.777, 6.953]]}}, "structure_relaxed_by_dft": {"cubic_cell_side_angstrom": 13.662, "positions_angstrom": {"Ca": [[3.23, 6.979, 0.776], [10.283, 6.857, 3.112], [13.074, 7.533, 5.421], [4.558, 5.487, 6.968], [10.789, 4.3, 5.718], [0.949, 11.23, 2.812], [5.049, 4.875, 3.203], [6.515, 5.324, 12.841], [7.336, 7.018, 5.098], [3.342, 8.216, 4.349], [11.595, 11.297, 5.105], [11.969, 4.72, 1.153], [2.683, 0.995, 2.86], [3.882, 2.277, 5.886], [7.23, 7.962, 1.215], [0.094, 7.773, 1.98], [0.951, 0.154, 5.812], [8.54, 3.744, 2.262], [1.573, 6.772, 8.211], [4.569, 2.379, 0.454], [12.406, 1.565, 3.135], [3.244, 5.083, 11.103], [1.534, 10.259, 6.819], [1.444, 3.672, 0.544], [4.417, 11.994, 5.47], [1.293, 4.622, 4.066], [0.164, 3.436, 7.324]], "Ta": [[11.106, 9.684, 1.566], [3.449, 0.308, 11.274], [8.934, 6.282, 10.561], [9.154, 2.229, 7.756], [7.358, 3.434, 5.675], [6.678, 10.713, 12.646], [4.743, 0.524, 8.708], [9.145, 12.962, 6.946], [9.971, 7.462, 13.309], [5.508, 12.651, 2.454], [6.235, 2.928, 8.156], [11.536, 5.944, 11.6], [7.649, 0.731, 9.504], [10.563, 1.501, 0.161], [10.334, 10.733, 8.187], [13.236, 7.789, 10.459], [12.261, 2.925, 12.153], [7.928, 3.724, 10.18], [12.46, 9.264, 8.35], [2.166, 7.892, 11.476], [8.586, 10.985, 10.375], [12.418, 1.628, 9.51], [9.887, 1.778, 10.944], [10.726, 3.992, 9.543], [8.163, 8.483, 8.724], [1.018, 10.139, 10.169], [9.782, 10.255, 12.935], [6.074, 12.774, 10.907]], "Ti": [[3.595, 8.827, 9.551], [13.522, 0.846, 0.145], [0.382, 6.29, 12.605], [13.497, 4.657, 10.267], [4.905, 8.425, 12.139], [11.782, 0.007, 11.801], [10.285, 13.292, 9.375], [5.999, 9.807, 10.114], [7.813, 8.453, 11.632], [7.956, 0.396, 1.505], [11.861, 10.864, 10.798], [5.502, 13.204, 13.46], [10.456, 8.627, 10.526], [7.784, 11.217, 1.403], [12.276, 8.723, 12.85]], "Zr": [[6.315, 1.67, 3.421], [12.496, 11.704, 0.089], [6.654, 11.802, 8.176], [3.729, 11.023, 11.862], [5.489, 8.803, 7.327], [1.59, 0.391, 8.87], [9.122, 9.8, 3.485], [0.8, 12.65, 11.495], [6.761, 0.719, 6.367], [3.057, 2.772, 9.002], [3.463, 11.695, 9.049], [8.366, 5.335, 7.793], [1.32, 9.891, 13.271], [2.562, 12.864, 0.251], [12.927, 12.256, 8.578], [7.525, 1.912, 12.659], [4.238, 10.4, 1.155], [10.337, 12.588, 1.857], [7.967, 10.21, 6.234], [7.85, 12.518, 4.037], [1.165, 2.115, 11.373], [10.179, 8.336, 6.572], [5.408, 2.328, 10.898], [6.207, 9.985, 3.562], [9.217, 1.449, 4.681], [9.607, 4.211, 12.711], [8.876, 13.008, 12.506], [11.4, 6.469, 8.499], [6.002, 6.794, 9.707], [11.552, 0.742, 6.814]]}}, "notes_on_the_results": {"known_limit": "A later test found that the cells of amorphous Zr₃₀Ta₂₈Ca₂₇Ti₁₅ have partly unmixed. On average, Ca is 70% of the atoms in a cell's richer half and 3% in the other, where a random mix would give about 35% and 20%. The means over the cells may therefore depend on their size, and needn't be a uniform film's."}, "run_times": ["tight r²SCAN relaxation in our DFT code, 6 runs (100 atoms): 110 to 1,197 s each on 16 vCPUs (AMD EPYC, Intel Xeon).", "r²SCAN relaxations in our DFT code at a strain of each sign, 19 runs (100 atoms): 155 to 646 s each on 16 vCPUs (AMD EPYC, Intel Xeon)."]}